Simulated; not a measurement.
{"formula": "Dy4Te3S4", "space_group": "C2/m", "property": "Bader charges", "method": {"name": "r²SCAN+rVV10, with Bader's analysis of the density", "program": "our DFT code", "known_error": "In our tests on ten compounds of lanthanides with 4f in the core, our DFT code's charge on the lanthanide was 0.03 to 0.08 e higher than VASP's, and no other element's differed by more."}, "notes": ["Sites are numbered by element in the order of the structure's list, and are given only where an element's atoms differ by 0.05 e or more.", "A Bader charge is not an oxidation state: in a salt it's usually smaller, and in an alloy it also counts how the atoms share the space.", "Our own script averages the atoms' charges, and gives any maximum of the density on a bond between two like atoms of a non-metal or metalloid to those atoms.", "The values leave out spin–orbit coupling.", "The remaining notes are on the crystal's structure and ground state.", "Dy is calculated as trivalent, with its 4f electrons held in the core, so their moment and levels are left out. Its PAW file is pslibrary's, regenerated with an added f projector that was set by agreement with VASP.", "The gap in r²SCAN+rVV10 is typically 20 to 30% too narrow, by our tests.", "The ground state's values with spin–orbit coupling are our DFT code's without it, plus the changes that VASP finds in r²SCAN, since our DFT code can't add it with our PAW files that hold 4f electrons in the core."], "values": {"mean_charges_e": {"Dy": 1.9, "Te": -0.81, "S": -1.3}, "charges_of_unlike_sites_e": {"Te1": -1.18, "Te2": -0.63}, "mean_basin_volumes_Å3": {"Dy": 16.2, "Te": 41.0, "S": 27.9}}, "structure": {"cell": {"a": 6.693, "b": 13.771, "c": 6.68, "beta": 103.2}, "sites": [["Dy", "8j", 0.2394, 0.3394, 0.744], ["Te", "2a", 0, 0, 0], ["Te", "4i", 0.3673, 0, 0.6348], ["S", "4g", 0, 0.2824, 0], ["S", "4h", 0, 0.2113, 0.5]], "relaxed_in": "r²SCAN+rVV10", "starting_structure": "a calculated one from the Materials Project"}, "ground_state": {"method": "r²SCAN+rVV10", "program": "our DFT code", "energy_above_hull_meV_per_atom": 0, "magnetic_order_without_4f_moments": "none"}, "run_times": {"this_property": ["Our DFT code, r²SCAN+rVV10 single point with Bader charges (11 atoms, 135 k-points): 12 s on 16 vCPUs (AMD EPYC)."]}}